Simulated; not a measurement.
{"formula": "HoAuSn", "space_group": "P6_3mc", "property": "plasma frequency and Fermi velocity", "method": {"name": "r²SCAN", "program": "Our DFT code and BoltzTraP2 26.3.1", "known_error": "In our tests on 28 metals, its plasma frequencies missed the measured ones by 13% in the median and were mostly too high, most of all in the magnets Fe and FeSn, at 1.7 and 2.6 times the measured."}, "notes": ["BoltzTraP2 interpolated the bands from 308 irreducible k-points. The sums over the Fermi surface are at 300 K, without spin–orbit coupling. The plasma frequency is Drude's, unscreened. All electrons are taken to have one mean free path λ, which isn't calculated. Correlations that make electrons heavier are left out.", "The remaining notes are on the crystal's structure and ground state.", "A real form can lie above another if it is made at high pressure or temperature. DFT can also misrank two forms, as r²SCAN puts rutile above anatase, and hcp Co above bcc.", "Ho is calculated as trivalent, with its 4f electrons held in the core, so their moment and levels are left out. Its PAW file is pslibrary's, regenerated with an added f projector that was set by agreement with VASP.", "The ground state's values with spin–orbit coupling are our DFT code's without it, plus the changes that VASP finds in r²SCAN, since our DFT code can't add it with our PAW files that hold 4f electrons in the core."], "values": {"plasma_frequency_eV": 1.69, "rms_fermi_velocity_1e5_m_per_s": 4.62, "resistivity_times_mean_free_path_1e-16_ohm_m2": 102, "lowest_plasma_frequency_eV": 1.11, "highest_plasma_frequency_eV": 1.92, "resistivity_times_mean_free_path_along_best_axis_1e-16_ohm_m2": 84.8, "resistivity_times_mean_free_path_along_worst_axis_1e-16_ohm_m2": 174}, "structure": {"cell": {"a": 4.649, "c": 7.432}, "sites": [["Ho", "2a", 0, 0, 0], ["Au", "2b", "1/3", "2/3", 0.1664], ["Sn", "2b", "1/3", "2/3", 0.7733]], "relaxed_in": "r²SCAN", "starting_structure": "a calculated one from the Materials Project"}, "ground_state": {"method": "r²SCAN", "program": "our DFT code", "energy_above_hull_meV_per_atom": 64, "magnetic_order_without_4f_moments": "none"}, "notes_on_the_results": {"notes": ["The plasma frequency is 1.92 eV in the ab plane and 1.11 along c, with a root mean square of 1.69. On their own k-mesh, these sums have 0.12 states per eV and atom at the Fermi level.", "The resistivity times λ is 84.8 × 10⁻¹⁶ Ω m² in the ab plane and 174 along c, with a harmonic mean of 102.", "The remaining notes are on the crystal's structure and ground state.", "The crystal lies 64 meV per atom above another structure of this formula, a measured one (COD 1510180) in space group F-43m."]}, "run_times": {"this_property": ["Our DFT code, r²SCAN single point with band energies, 2 runs (6 atoms, 486 k-points): 17 s (bands at 56 k-points) and 23 s (bands at 120 k-points) on 4 vCPUs (AMD EPYC).", "Our DFT code, r²SCAN single point with band energies, 3 runs (6 atoms, 486 k-points): from 10 s (bands at 308 k-points) to 12 s (bands at 320 k-points) on 16 vCPUs (AMD EPYC), summing to 34 s.", "BoltzTraP2, band interpolation and Boltzmann transport, 3 runs (6 atoms, 3 bands): from 3 s (56 irreducible k-points) to 4 s (308 irreducible k-points) on 4 vCPUs (AMD EPYC), summing to 10 s.", "Together these used 12 vCPU-minutes."]}}